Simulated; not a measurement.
{"formula": "MnFe2I8", "space_group": "C2/m", "property": "band gap", "method": {"name": "HSE06, without phonons or spin–orbit coupling, but for the values that name the coupling", "program": "dft", "known_error": "In our tests on 44 magnetic insulators of 3d metals, HSE06 missed the measured gap, mostly an edge of absorption, by 0.7 eV on average, and was usually too wide."}, "notes": ["Whether the gap is direct is judged in the zone of the magnetic cell, which is twice as large as the crystal's primitive cell and folds its bands.", "That is with the moments along c, and is only an estimate, since a magnet's band edges may be other states in the two methods.", "The remaining notes are on the crystal's structure and ground state.", "r²SCAN+U+rVV10 can choose the wrong magnetic order, or give one to a crystal that really has none."], "caution": "The crystal's structure or ground state is in some doubt; see the notes after the results.", "structure": {"cell": {"a": 14.426, "b": 8.526, "c": 6.811, "beta": 92.02}, "sites": [["Mn", "2a", 0, 0, 0], ["Fe", "4i", 0.1722, 0, 0.6245], ["I", "4i", 0.1711, 0, 0.2471], ["I", "4i", 0.339, 0, 0.7395], ["I", "8j", 0.0832, 0.2384, 0.7593]], "relaxed_in": "r²SCAN+U+rVV10 (U = 1.7 eV on Mn and 2.5 eV on Fe)", "starting_structure": "a calculated one from the Alexandria database"}, "values": {"band_gap_eV": 2.04, "gap_type": "indirect", "least_direct_gap_eV": 2.09, "band_gap_with_spin_orbit_eV": 1.93, "sizes_of_the_largest_moments_within_atomic_spheres_μB": {"Mn": 4.58, "Fe": 3.84, "I": 0.15}}, "ground_state": {"method": "r²SCAN+U+rVV10", "program": "dft", "energy_above_hull_meV_per_atom": 77, "band_gap_eV": 1.27, "band_gap_with_spin_orbit_eV": 1.17, "magnetic_order": "antiferromagnetic"}, "notes_on_the_results": {"notes": ["The gap with spin–orbit coupling is HSE06's, less the 0.11 eV that the coupling takes from the gap in r²SCAN+U+rVV10 on this structure.", "The remaining notes are on the crystal's structure and ground state.", "The crystal's relaxation moved far from the starting structure.", "The ground state's band edges weren't searched for again with spin–orbit coupling, so its gap with that may be too wide."]}, "run_times": {"this_property": ["HSE06 single point with band energies (22 atoms, 12 k-points, bands at 8 k-points, spin-polarised): 95 s on 32 vCPUs (Intel Xeon)."]}}